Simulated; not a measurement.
{"formula": "Ca3ZrSi2O9", "space_group": "P2_1/c", "property": "the electronic and static permittivities, Born charges and optical vibrations at Γ", "method": {"name": "the dielectric response, starting from the crystal as relaxed in PBE0", "program": "our DFT code", "run_in": "PBE0", "as_run": ["Our DFT code calculated the response to a field and the vibrations at Γ by perturbation theory in PBE0, for the relaxed crystal. The force constants come from a coarser k-mesh than usual, and are corrected by the change that r²SCAN shows between the two."], "by_quantity": ["birefringence: PBE0, of the electrons alone, at long wavelengths; in size", "refractive index: PBE0, of the electrons alone, at long wavelengths"], "in_general": "Perturbation theory gives the electronic permittivity and, except in most magnets, the Born charges. Where it can't take the ground state's functional, another stands in. Harmonic vibrations give the ions' part. Against measurements, r²SCAN's electronic permittivity was typically 5% off (HSE06's 2%), at worst 31% high or 66% low, and the top frequency 3%. Across 120 crystals, r²SCAN's static permittivity was typically 4% off below 20, and 21% above. Our DFT code gives the electrons' response and force constants. A repeat uses VASP. Our own scripts take slopes where runs give only forces or Berry phases, impose symmetry and sum rules, find the modes, and apply Gonze and Lee's formulas."}, "notes": ["Our DFT code calculated the response to a field and the vibrations at Γ by perturbation theory in PBE0, for the relaxed crystal. The force constants come from a coarser k-mesh than usual, and are corrected by the change that r²SCAN shows between the two."], "values": {"electronic_permittivity": 2.97, "static_permittivity": 11.5, "refractive_index": 1.724, "birefringence": 0.027, "lowest_optical_vibration_at_Γ_in_cm⁻¹": 84, "highest_vibration_at_Γ_without_the_longitudinal_shift_in_cm⁻¹": 1055, "highest_vibration_at_Γ_with_the_longitudinal_shift_in_cm⁻¹": 1099}, "structure": {"cell": {"a": 7.376, "b": 10.201, "c": 10.433, "beta": 91.16}, "sites": [["Ca", "4e", 0.1185, 0.1733, 0.0884], ["Ca", "4e", 0.3644, 0.0784, 0.3869], ["Ca", "4e", 0.3724, 0.6959, 0.4011], ["Zr", "4e", 0.123, 0.5628, 0.1154], ["Si", "4e", 0.1674, 0.624, 0.6827], ["Si", "4e", 0.4021, 0.1357, 0.8092], ["O", "4e", 0.0849, 0.0035, 0.2526], ["O", "4e", 0.0941, 0.1102, 0.5103], ["O", "4e", 0.1076, 0.7355, 0.2423], ["O", "4e", 0.1413, 0.62, 0.5306], ["O", "4e", 0.3055, 0.4986, 0.263], ["O", "4e", 0.3411, 0.6074, 0.0164], ["O", "4e", 0.357, 0.2347, 0.2249], ["O", "4e", 0.3794, 0.1686, 0.9582], ["O", "4e", 0.3832, 0.6059, 0.7257]], "relaxed_in": "PBE0", "starting_structure": "a measured one from the Crystallography Open Database"}, "notes_on_the_results": {"notes": ["Electronic permittivity ε∞, with the ions held: 2.92 along b, and from 2.97 to 3.02 in the plane of a and c, with a mean of 2.97. Well below the gap and above the vibrations, the mean gives a refractive index of 1.724, and the birefringence is 0.027.", "Born charges in e, as means over directions, with their range over an element's sites: Ca +2.34 to +2.47, Zr +4.74, Si +3.12 to +3.13, O −2.23 to −1.86.", "Static permittivity, with the ions free and the cell held: 11.7 along b, and from 10.1 to 12.6 in the plane of a and c, with a mean of 11.5. Of the 8.49 that the ions add to the mean, 0.96 comes from the vibration at 94 cm⁻¹ (kinetic energy 56% O and 31% Ca). The polar vibrations' mean frequency, weighted by what each adds and taken over inverse squares, is 173 cm⁻¹.", "Optical vibrations at Γ, without the longitudinal shift, run from 84 to 1055 cm⁻¹, and number 177. The lowest one's kinetic energy is 41% O, 36% Ca and 20% Zr, and the highest one's 58% O and 41% Si. With the field that a long polar wave brings, the highest frequency in any direction is 1099 cm⁻¹."]}, "run_times": {"this_calculation": ["Our DFT code, PBE0 DFPT Γ-point phonons with their ground state (60 atoms, 6 k-points): 5.9 h on 32 vCPUs (Intel Xeon).", "Our DFT code, r²SCAN DFPT Γ-point phonons with their ground state, 2 runs (60 atoms): 2.8 min (6 k-points) and 3.3 min (12 k-points) on 16 vCPUs (AMD EPYC).", "Our DFT code, PBE0 single point (60 atoms, 4 k-points): 44 s on 16 vCPUs (AMD EPYC).", "Our DFT code, PBE0 DFPT permittivity and Born charges with their ground state (60 atoms, 4 k-points): 9.2 min on 32 vCPUs (AMD EPYC).", "Together these used 195 vCPU-hours."]}}